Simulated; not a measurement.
{"formula": "Co3In2S2", "space_group": "R-3m", "property": "phonon-limited electrical resistivity", "method": {"name": "An attempt at harmonic phonons and their coupling to the electrons by linear response in r²SCAN, without spin–orbit coupling, and then at the Boltzmann equation, whose result our own script scales to the converged plasma energy", "program": "dft", "known_error": "In our tests it gave 0.35 to 1.6 times the measured resistivities of 37 compounds, and typically 0.85 times."}, "notes": ["Spin fluctuations are left out, and if they are strong here they would add to the resistivity.", "The remaining notes are on the crystal's structure and ground state.", "r²SCAN can give a metal moments that are too large, or that the real one lacks, and can choose the wrong order.", "r²SCAN puts the magnetic metals Cr, Fe and Co too low in energy beside many of their compounds, so this crystal's energy above the hull may be too high."], "caution": "Some of these results are doubtful; see the notes after them.", "structure": {"cell": {"a": 5.302, "c": 13.696}, "sites": [["Co", "9d", 0.5, 0, 0.5], ["In", "3a", 0, 0, 0], ["In", "3b", 0, 0, 0.5], ["S", "6c", 0, 0, 0.2779]], "relaxed_in": "r²SCAN", "starting_structure": "a measured one from the Crystallography Open Database"}, "values": {"resistivity_300K_microohm_cm": null}, "ground_state": {"method": "r²SCAN", "program": "dft", "energy_above_hull_meV_per_atom": 74, "magnetic_order": "antiferromagnetic"}, "notes_on_the_results": {"notes": ["No value is given. The ground state has moments, which a run in PBEsol didn't keep, and this calculation is of the crystal without them.", "The run for the linear response has 11.6 times as many states at the Fermi level as the ground state's, so its coupling could be that of another state. Relaxed again, its volume is 2.3% smaller. The run's numbers follow all the same. They may be far off.", "The DFT code relaxed the crystal again in r²SCAN, where its volume is 2.3% smaller. Linear response gave its harmonic phonons and their coupling to the electrons, on a mesh that stands for a supercell 13 Å wide. The electrons' smearing of 0.4 eV, with which the phonons were calculated, can hide a weak charge-density wave. For the sums over the Fermi surface, the phonons and their coupling were interpolated onto a much denser mesh.", "By the Boltzmann equation, phonons give a perfect crystal 89.5 μΩ cm at 300 K, as the inverse of its mean conductivity. It is 90.7 in the plane of a and b, and 87.2 along c.", "Carriers, in r²SCAN: a plasma energy of 2.39 eV, 0.79 states per eV per atom at the Fermi level, and a root mean square speed of 0.21 × 10⁶ m/s. The plasma energy is a root mean square over directions. It is 2.36 in the plane of a and b, and 2.46 along c.", "Scattering: λ = 0.43, and λ_tr = 0.46 with each collision counted by how much it turns the current. Half of λ_tr comes from phonons under 18.9 meV. The lifetime, by Drude's formula, is 9.53 fs.", "In μΩ cm, the resistivity is 1207 λ_tr over the square of the plasma energy in eV, times 0.94 for how fully 300 K excites the phonons, and times 0.98 for the rest: the current favours the states that scatter least, and the bands change within kT of the Fermi level. With only the temperature and the phonons' excitation changed, as in Ziman's formula, it rises by 0.374% per K at 300 K, and falls to 12.5 μΩ cm at 77 K, where that formula errs high. Half of the resistivity at 77 K comes from phonons under 15.9 meV.", "The mean free path, weighted by the current, is 2.52 nm. That is so short that a real crystal's resistivity would begin to saturate, below this value. A square wire 8 nm wide along c, the best of three directions at right angles, would have 108 μΩ cm, if its walls scatter every electron diffusely. Wires in other directions may differ: in our two tests on cubic metals, they gave up to 7% more in NiAl, and about twice as much in ReO₃.", "By Drude's formula, the resistivity is scaled from the plasma energy on the Fermi surface's mesh to the converged one. The mean free path isn't scaled, and its change with the mesh isn't given. With an eighth of the points on the mesh for the Fermi surface, the resistivity comes out 1% lower, and the wire's differs by 2%. The full mesh's density of states is within 3% of the converged one. The phonons' own mesh wasn't refined. At q = (0, 0, 1.5) and q = (0.5, 0, 0.5) in the reciprocal axes of the cell that is given, where a distortion would double the primitive cell, the phonons are merely interpolated, so an instability there could be missed.", "The remaining notes are on the crystal's structure and ground state.", "In its magnetic order, a distortion strains the crystal by up to 0.6% and shifts atoms by up to 0.03 Å, which is averaged out in the structure that is given.", "The ground state's bands, in r²SCAN, touch or overlap only slightly, and that functional can close a real gap."]}, "run_times": {"this_property": ["r²SCAN single point, 2 runs (7 atoms): 5 s (108 k-points) and 14 s (1,024 k-points) on 4 vCPUs (Intel Xeon).", "r²SCAN relaxation (7 atoms, 7×7×7 k-mesh, 6 steps): 17 s on 4 vCPUs (Intel Xeon).", "r²SCAN DFPT electron–phonon coupling with its ground state, Boltzmann resistivity and Eliashberg equations (7 atoms, 432 k-points, 16-point q-mesh, 8,192-point fine k- and q-mesh): 41 min on 60 vCPUs (Intel Xeon).", "Together these used 41 vCPU-hours."]}}